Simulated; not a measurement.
{"formula": "Pd2TiSn", "space_group": "Fm-3m", "property": "a structure, formation energy and energy above competing phases from up to four learned potentials", "method": {"name": "a look by learned potentials, starting from the crystal as relaxed in r²SCAN", "program": "UPET 0.3.1; MACE 0.3.16; ASE 3.30", "run_in": "the learned potential PET-MAD", "as_run": ["Learned potentials relaxed the crystal again, with its symmetry kept, so the structure and all values here come from their relaxations and not from DFT's. They give no moments and no gap. This is PET-MAD's structure."], "in_general": "Up to four learned potentials, and not DFT, relax the crystal, its elements and its likeliest competing phases: PET-MAD 1.6 and PET-OMATPES, which learned r²SCAN, and PET-OMat and MACE-MPA-0, which learned PBE. The first that suits it gives the values. None has dispersion or tells magnetic orders apart. For nine in ten dense, nonmagnetic crystals, volume was within 1% of r²SCAN's, and energy above competing phases within 25 meV per atom. ASE relaxes each structure, and our own scripts compare their energies. A gas is taken as a solid, with a fixed correction to r²SCAN's gas in the potentials that learned that functional."}, "notes": ["potential | learned from | space group | volume (Å³ per atom) | formation energy (eV per atom) | height above the lowest mixture (meV per atom)", "Fixed settings of the potentials' relaxations of a crystal and its competing phases, unless a run says otherwise: BFGS moves the atoms and the cell together, in steps of up to 0.15 Å, until the forces are under 0.003 eV/Å or ten energies in a row lie within 0.04 meV per atom. It stops after 300 steps, or fewer in a cell of over 20 atoms, and has then settled only if its energy moved by under 2 meV per atom in the last fifth of those steps."], "structure": {"cell": {"a": 6.418}, "sites": [["Pd", "8c", 0.25, 0.25, 0.25], ["Ti", "4a", 0, 0, 0], ["Sn", "4b", 0.5, 0.5, 0.5]], "relaxed_in": "r²SCAN", "starting_structure": "a calculated one from the Materials Cloud three-dimensional crystals database, as copied in the data set Massive Atomic Diversity"}, "values": {"volume_in_a_learned_potential_at_its_own_relaxed_structure_in_Å³_per_atom": 16.55, "formation_energy_in_a_learned_potential_at_its_own_relaxed_structures_in_eV_per_atom": -0.609, "energy_above_competing_phases_in_a_learned_potential_at_its_own_relaxed_structures_in_meV_per_atom": 21}, "notes_on_the_results": {"notes": ["Learned potentials relaxed the crystal again, with its symmetry kept, so the structure and all values here come from their relaxations and not from DFT's. They give no moments and no gap. This is PET-MAD's structure.", "Relaxed Pd₂TiSn: space group Fm-3m, 4 atoms in the primitive cell, 16.55 Å³ per atom, 9.52 g/cm³", "{\"group\": \"Fm-3m\", \"cell\": {\"a\": 6.421}, \"sites\": [[\"Pd\", \"8c\", 0.25, 0.25, 0.25], [\"Ti\", \"4a\", 0, 0, 0], [\"Sn\", \"4b\", 0.5, 0.5, 0.5]]}", "Neighbours: Pd has 4 Sn at 2.78 Å, 4 Ti at 2.78 Å and 6 Pd at 3.21 Å. Ti has 8 Pd at 2.78 Å and 6 Sn at 3.21 Å. Sn has 8 Pd at 2.78 Å and 6 Ti at 3.21 Å.", "PET-MAD | r²SCAN | Fm-3m | 16.55 | −0.609 | 21", "PET-OMATPES | r²SCAN | Fm-3m | 16.58 | −0.610 | 18", "PET-OMat | PBE | Fm-3m | 16.91 | −0.607 | 0", "MACE-MPA-0 | PBE | Fm-3m | 16.94 | −0.605 | −24", "Each potential's energies are on its own scale. It relaxed the elements too, and the listed phases that were likeliest to compete: 11 compounds of other formulas. In PET-MAD the energy above these competing phases is 21 meV per atom, which is the height above the mixture.", "In each potential, the lowest mixture is 62% TiPd₃Sn (from Alexandria, space group Cmcm) and 38% TiPdSn (from the Materials Project, space group F-43m), by atoms.", "Relaxing the crystal took 2 steps in PET-MAD, 2 steps in PET-OMATPES (from PET-MAD's result), 3 steps in PET-OMat and 3 steps in MACE-MPA-0."]}, "run_times": {"this_calculation": ["The learned potentials MACE-MPA-0, PET-MAD, PET-OMat and PET-OMATPES, relaxation in each, 17 runs: from 13 s (4 atoms) to 41 s (2 atoms) on 4 vCPUs, summing to 6.5 min."]}}